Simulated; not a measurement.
{"formula": "Cs3Sr2UTe6", "space_group": "C2/m", "property": "altermagnetism and spin splitting", "method": {"name": "r²SCAN+rVV10", "program": "dft", "known_error": "Its classing of a given order agreed with a second analysis for all 137 antiferromagnets in our tests, so it is as sure as the calculated order and structure."}, "notes": ["These values belong to the calculated collinear order, which may well not be the real one, and another order would have others.", "In the calculated order, spins are opposed in half of the U–U pairs at 8.15 Å and in all at 8.17 Å. The real crystal's pattern can be another.", "The values leave out spin–orbit coupling.", "The remaining notes are on the crystal's structure and ground state.", "A partly filled 5f shell has several states in r²SCAN, and a calculation can end in one that is up to 0.1 eV per atom above the lowest, with another gap and another ranking of the magnetic orders.", "The moments on uranium are the spins alone, without the orbital moment, which opposes the spin and is usually as large or larger. The real moments on uranium, and their order, may be quite different, or they may vanish.", "With moments on an open 5f shell, the gap in r²SCAN+rVV10 was typically one to two thirds of HSE06's in our tests, both without spin–orbit coupling, which may narrow them.", "r²SCAN+rVV10 can choose the wrong magnetic order, or give one to a crystal that really has none."], "structure": {"cell": {"a": 8.166, "b": 14.097, "c": 9.206, "beta": 107.03}, "sites": [["Cs", "2a", 0, 0, 0], ["Cs", "4g", 0, 0.3224, 0], ["Sr", "4h", 0, 0.1651, 0.5], ["U", "2d", 0, 0.5, 0.5], ["Te", "4i", 0.2643, 0, 0.7006], ["Te", "8j", 0.2169, 0.3475, 0.6948]], "relaxed_in": "r²SCAN+rVV10", "starting_structure": "a calculated one from the Alexandria database"}, "values": {"is_altermagnet": false, "largest_spin_moment_within_a_sphere_μB": 1.7}, "ground_state": {"method": "r²SCAN+rVV10", "program": "dft", "energy_above_hull_meV_per_atom": 6, "magnetic_order": "antiferromagnetic"}, "notes_on_the_results": {"notes": ["It isn't an altermagnet, since a translation takes one spin's atoms to the other's, which makes the two spins' bands the same at every k-point. None of the orders that were searched is one."]}}